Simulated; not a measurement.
{"subject": "Segregation of Cu in place of Sc to the coincidence interface of Al3Sc(111) with Ti(0001)", "series": ["Guests in place of Sc at the coincidence interface of Al3Sc(111) with Ti(0001), in which the guest changes", "Cu in place of Sc at the interfaces of Al3Sc (L12), in which the other material or the faces that meet changes"], "method": "Plane-wave PAW r²SCAN, at a cutoff of 450 eV, with no spin–orbit coupling, zero-point energy or entropy. The periodic cell has 120 sites and one guest for every 0.87 nm² of the interface, 10.0 Å from its images. Its size is fixed, and its second interface, whose atoms are held, is 14.2 Å away across the Al3Sc. The learned potential PET-MAD proposed forms at the interface from 20 starts. r²SCAN relaxed 3 of those forms, mostly the likeliest to be lowest. The perfect crystal, in a cell of 108 sites, was searched likewise. Throughout, the perfect crystal included, the guest replaces one Sc atom. It may prefer another sort of site, which isn't compared here. A guest beside a vacancy wasn't tried, and a large one may lie lower there. Nor was it tried on the sites of the Ti or inside that, where it may lie lower. Relaxations ran to 0.015 eV/Å, looser than the program's default, on 4 k-points with a Gaussian smearing of 0.25 eV. Each energy is a single point on 27 k-points, at a smearing of 0.15 eV, with a search for lower electronic states, extrapolated to no smearing. In those the program solves a few k-points and interpolates to the rest, which isn't its default, and the search's trials take a coarser mesh. The other cells' meshes are about as dense. The other methods are such single points on r²SCAN's lowest structures, scaled to their own volume of Al3Sc: PBEsol (360 eV, lengths × 0.9961) and RPBE (360 eV, lengths × 1.0128). Neighbours are an element's atoms up to 1.25 times as far as its nearest. A Bader charge is left out where the program warned that the basins are ill-defined. A segregation energy is a form's energy less that of the guest's lowest form in the perfect crystal, so a negative one means that the interface binds it. Whether the guest would dissolve or precipitate isn't tested.", "known_errors": "In our tests on 6 cases at interfaces, twice the area moved the lowest segregation energy by 0.04 eV on average (8% of the mean size, and at most 0.11 eV), and the change in the work of separation by 0.07 eV on average (8% of the mean size, and at most 0.18 eV). Harder searches on other potentials found a form over 0.05 eV lower, in the bulk or at the interface, in none of 20 random cases, and on the faces in 4 of 20. None of those tests had a compound wire or SiO2. ", "lab_check": "Too few measurements could be compared to pass or fail our segregation energies at interfaces. Against the only one, a loosely measured enthalpy at Al's interface with Al₂O₃, r²SCAN bound the guest too weakly, by 57% of the measured size.", "clean_interface": {"method": "r²SCAN", "surface_cells_of_wire_and_partner": [1, 4], "angle_between_their_shortest_lattice_vectors_deg": 0.0, "wire_strain_percent": 0, "partner_principal_strains_percent": [-1.6, -1.6], "wire_thickness_A": 14.2, "partner_thickness_A": 9.5, "wire_atoms_in_a_full_layer": 12, "wire_atoms_added_at_the_interface": 0, "wires_outer_layers": [{"atoms": 12, "spacing_from_the_partners_first_layer_A": 2.37}], "pairs_across_the_interface": {"Al-Ti": {"shortest_A": 2.79, "within_3.37_A": {"pairs_per_nm2": 31.1, "mean_A": 2.86}}, "Sc-Ti": {"shortest_A": 3.02, "within_3.96_A": {"pairs_per_nm2": 10.4, "mean_A": 3.02}}}, "work_of_separation_J_m2": 3.39, "work_of_parting_one_layer_within_the_wire_J_m2": 2.6, "found_by": "learned potentials' searches over translations and the number of the wire's formula units, with the lowest forms relaxed in r²SCAN. The orientation and termination were chosen, and the interface was kept sharp."}, "in_the_perfect_crystal": [{"form": "in place of Sc", "r²SCAN": {"site_without_the_guest": {"neighbours": "12 Al at a mean 2.89 Å", "Voronoi_volume_A3": 17.1}, "guest_off_that_site_A": 0.48, "guest_to_neighbours_A": {"Al": [2.56, 2.56, 2.56, 2.57, 2.83, 2.83, 2.85, 2.86, 3.16, 3.16, 3.16, 3.18]}, "guest_Voronoi_volume_A3": 15.9, "largest_move_of_the_host_A": 0.09, "guest_Bader_charge_e": -0.92, "guest_Hirshfeld_moment_muB": 0.0}, "PBEsol": {"guest_Hirshfeld_moment_muB": 0.0}, "RPBE": {"guest_Hirshfeld_moment_muB": 0.0}}], "at_the_interface": [{"form": "in place of Sc, 1.3 Å from the plane", "such_places_per_nm2": 3.46, "r²SCAN": {"site_without_the_guest": {"neighbours": "9 Al at a mean 2.87 Å and 3 Ti at a mean 3.02 Å", "Voronoi_volume_A3": 17.4}, "guest_to_neighbours_A": {"Al": [2.73, 2.73, 2.74, 2.8, 2.8, 2.81, 2.81, 2.81, 2.82], "Ti": [2.94, 2.94, 2.94]}, "guest_Voronoi_volume_A3": 15.8, "largest_move_of_the_host_A": 0.11, "guest_Hirshfeld_moment_muB": 0.0, "segregation_energy_eV": -1.23}, "PBEsol": {"guest_Hirshfeld_moment_muB": 0.0}, "RPBE": {"guest_Hirshfeld_moment_muB": 0.0}}, {"form": "in place of Sc, 3.6 Å from the plane", "such_places_per_nm2": 3.46, "r²SCAN": {"site_without_the_guest": {"neighbours": "12 Al at a mean 2.91 Å", "Voronoi_volume_A3": 17.5}, "guest_off_that_site_A": 0.56, "guest_to_neighbours_A": {"Al": [2.56, 2.56, 2.56, 2.85, 2.85, 2.86, 2.86, 2.86, 2.86]}, "guest_Voronoi_volume_A3": 16.4, "largest_move_of_the_host_A": 0.09, "guest_Hirshfeld_moment_muB": 0.0, "segregation_energy_eV": -0.12}}], "lowest_form": {"segregation_energy_eV": {"r²SCAN": -1.23, "PBEsol": -1.13, "RPBE": -1.03}, "agreement": "The methods agree on the sign. In r²SCAN, PBEsol and RPBE the interface binds the guest. They span 0.20 eV, or 16% of the largest."}, "cohesion": {"method": "The cell is parted between its two materials by 13 Å of vacuum, with a dipole correction, and relaxed. The change in the work of separation is the guest's energy on the faces less that in its lowest form at the interface (Rice and Wang's measure), so a positive one strengthens it and a negative one embrittles it. This is ideal brittle parting, with no plasticity, and it matters only as far as the guest gathers there. r²SCAN relaxed 4 of the potential's forms on the faces. The two materials stay joined at the cell's second interface.", "lab_check": "This sort missed its lab check, of the sign of a guest's effect on adhesion. With the guest in the lowest form that counted on either face, r²SCAN (in some cases r²SCAN+rVV10) had the right sign in 12 of 13 cases where it lowers a measured adhesion, and in 6 of 11 where it raises one (3 of 11 before we found values on oxides' faces unsound, and stopped counting them). With the guest kept on the wire's face those were 9 of 13 and 9 of 11. Most of the measurements are loose, and a bare face can be far more reactive than a real one.", "doubts": ["Some of these results are doubtful; see the notes after them."], "with_the_guest_on_the_face_of_the_wire": {"form": "in place of Sc, 0.4 Å beneath the outermost plane of the face of Al3Sc, though open to the vacuum", "r²SCAN": {"site_without_the_guest": {"neighbours": "9 Al at a mean 2.88 Å"}, "guest_off_that_site_A": 0.45, "guest_to_neighbours_A": {"Al": [2.55, 2.55, 2.59, 2.6, 2.82, 2.87, 2.88]}, "largest_move_of_the_host_A": 0.11, "guest_Bader_charge_e": -1.03, "guest_Hirshfeld_moment_muB": 0.0, "change_in_work_function_eV": -0.05, "segregation_energy_eV": -0.54}, "PBEsol": {"guest_Hirshfeld_moment_muB": 0.0}, "RPBE": {"guest_Hirshfeld_moment_muB": 0.0}, "change_in_work_of_separation_eV_per_guest": {"PBEsol": 0.63}, "at_this_coverage": {"r²SCAN": {"J_m2": 0.13, "percent_of_the_clean_work": 3.8}}}, "with_the_guest_on_the_face_of_the_other_material": {"form": "1.8 Å beyond the outermost plane of the face of Ti, with one Sc site left empty on the other face", "r²SCAN": {"site_without_the_guest": {"neighbours": "9 Al at a mean 2.88 Å"}, "guest_to_neighbours_A": {"Ti": [2.53, 2.54, 2.54]}, "largest_move_of_the_host_A": 0.14, "guest_Hirshfeld_moment_muB": 0.21, "change_in_work_function_eV": -0.03, "segregation_energy_eV": 0.35}, "PBEsol": {"guest_Hirshfeld_moment_muB": 0.0}, "RPBE": {"guest_Hirshfeld_moment_muB": 0.1}, "change_in_work_of_separation_eV_per_guest": {"r²SCAN": 1.59, "PBEsol": 1.31, "RPBE": 1.19}, "at_this_coverage": {"r²SCAN": {"J_m2": 0.29, "percent_of_the_clean_work": 8.7}}, "agreement": "The methods agree on the sign. In r²SCAN, PBEsol and RPBE it raises the work of this parting, which isn't the easiest. They span 0.40 eV, or 25% of the largest."}, "notes_on_the_results": {"doubts": ["In r²SCAN, PBEsol and RPBE, on the faces, the cell without the guest is magnetic, and the guest can change its moments.", "The clean Al3Sc parts more easily within itself, so this isn't where the joint would break, and its own atoms may also gain by staying on the other face."]}}, "structure": {"about": "The lowest form at the interface, relaxed in r²SCAN, in Å, from the guest outwards. The interface is normal to z.", "cell": [[8.669, 5.005, 0.0], [-8.669, 5.005, 0.0], [-2.89, 1.668, 23.633]], "atoms": "Cu 0.00 0.00 0.00; Al -1.41 -0.81 -2.19; Al 1.42 -0.81 -2.19; Al 0.01 1.64 -2.19; Al -1.39 -2.43 0.12; Al -2.80 0.02 0.12; Al 1.40 -2.43 0.11; Al -1.40 2.44 0.12; Al 2.81 0.01 0.11; Al 1.42 2.43 0.12; Ti -1.42 -0.82 2.43; Ti 1.43 -0.82 2.43; Ti 0.01 1.66 2.43; Sc 0.01 -3.39 -2.31; Sc -2.94 1.71 -2.31; Sc 2.95 1.71 -2.31; Ti 0.00 -3.43 2.34; Ti -2.97 1.72 2.34; Ti 2.98 1.72 2.34; Al -4.22 -2.43 0.13; Al 4.23 -2.43 0.13; Al 0.01 4.89 0.13; Al -2.85 -3.29 -2.25; Al -4.28 -0.82 -2.26; Al 2.86 -3.29 -2.25; Al 4.30 -0.82 -2.26; Al 0.01 -1.66 -4.63; Al 1.44 4.14 -2.25; Al -1.44 0.84 -4.63; Al 1.45 0.84 -4.63; Ti 0.01 -1.69 4.66; Ti -1.47 0.86 4.65; Ti 1.48 0.86 4.66; Ti -2.83 -3.31 2.50; Ti -4.28 -0.80 2.50; Ti -1.44 4.12 2.50; Ti 4.29 -0.80 2.50; Ti 1.45 4.12 2.50; Sc -2.88 -1.66 -4.63; Sc 2.89 -1.65 -4.63; Sc 0.01 3.34 -4.63; Sc -5.77 0.01 0.01; Sc 5.79 0.01 0.01; Ti -2.86 -1.64 4.80; Ti 2.87 -1.65 4.80; Ti 0.01 3.32 4.80; Al -1.44 -4.16 -4.66; Al 1.44 -4.16 -4.67; Al -4.33 0.85 -4.66; Al 4.34 0.85 -4.66; Ti -1.42 -4.17 4.74; Ti -4.33 0.86 4.74; Ti -2.90 3.33 4.74; Ti 4.34 0.86 4.74; Ti -5.82 1.70 2.50; Sc 0.00 0.01 -7.02; Ti -1.47 -0.84 7.18; Ti 1.47 -0.84 7.18; Ti 0.00 1.70 7.18; Al -1.44 -2.50 -7.02; Al 1.45 -2.50 -7.02; Al -2.89 0.01 -7.02; Al 2.89 0.01 -7.02; Al -1.44 2.51 -7.02; Al 1.45 2.51 -7.02; Al -5.77 -1.66 -4.66; Al 5.78 -1.66 -4.66; Al 7.24 -0.87 -2.25; Ti -5.76 -1.68 4.74; Ti 0.00 -3.32 7.09; Ti -2.88 1.67 7.09; Ti 2.88 1.67 7.09; Ti -2.89 -3.30 7.19; Ti -4.31 -0.85 7.19; Ti 4.31 -0.85 7.19; Ti -1.41 4.16 7.19; Ti 1.42 4.16 7.19; Al 0.00 -4.99 -7.02; Al -4.33 -2.50 -7.02; Al 4.34 -2.50 -7.02; Ti -7.24 0.83 4.74; Sc -5.77 0.01 -7.04; Sc 5.78 0.01 -7.04; Ti -5.77 1.71 7.19; Al -1.43 -0.82 -9.41; Al 1.43 -0.82 -9.42; Al 0.00 1.66 -9.42; Ti 0.00 -1.67 9.42; Ti -1.45 0.85 9.42; Ti 1.46 0.85 9.42; Sc 0.00 -3.33 -9.39; Sc -2.89 1.68 -9.39; Sc 2.89 1.68 -9.39; Ti -2.89 -1.66 9.62; Ti 2.89 -1.66 9.62; Ti 0.00 3.34 9.62; Ti -1.43 -4.16 9.42; Ti -4.32 0.85 9.42; Ti -2.89 3.33 9.42; Ti 4.33 0.85 9.42; Ti 2.89 3.33 9.42; Al -4.35 -0.82 -9.42; Al 4.35 -0.82 -9.42; Al 2.89 -3.35 -9.42; Al 5.78 1.66 -9.42; Al -7.20 -0.82 -9.42; Al 7.21 -0.82 -9.42; Ti -7.23 0.85 9.42; Al -1.40 -2.52 11.81; Al 1.40 -2.52 11.81; Al -2.89 0.06 11.81; Al 2.89 0.06 11.81; Al -1.49 2.48 11.81; Al 1.49 2.48 11.81; Sc -2.89 -1.66 -11.71; Sc 2.89 -1.66 -11.71; Sc 0.00 3.34 -11.71; Al -4.28 2.48 11.81; Al 4.29 2.48 11.81; Al -8.67 0.06 11.81"}, "run_times": ["relaxations with the learned potential PET-MAD, which propose the guest's sites, 3 runs (108 to 120 atoms): 92 to 149 s each on 16 vCPUs (AMD EPYC).", "r²SCAN relaxation, 7 runs (108 to 120 atoms): 72 to 246 s each on 8 vCPUs (AMD EPYC, AMD EPYC 9755, Intel Xeon).", "r²SCAN single point, with a search for lower electronic states, in the DFT code, 2 runs (108 atoms): 221 to 531 s each on 8 vCPUs (AMD EPYC, Intel Xeon).", "PBEsol stresses of the perfect crystal, for its lattice, in the DFT code (4 atoms): 5 s on 16 vCPUs (AMD EPYC).", "PBEsol single point, with a search for lower electronic states, in the DFT code, 4 runs (108 to 120 atoms): 75 to 431 s each on 8 vCPUs (AMD EPYC, Intel Xeon).", "RPBE stresses of the perfect crystal, for its lattice, in the DFT code (4 atoms): 5 s on 16 vCPUs (AMD EPYC).", "RPBE single point, with a search for lower electronic states, in the DFT code, 4 runs (108 to 120 atoms): 100 to 981 s each on 8 vCPUs (AMD EPYC, Intel Xeon).", "r²SCAN single point, with a search for lower electronic states, in the DFT code, 3 runs (120 atoms): 653 to 1,612 s each on 16 vCPUs (AMD EPYC, AMD EPYC 9755, Intel Xeon).", "r²SCAN relaxation, in which at least one calculation stopped for want of memory, 6 runs: 543 to 1,263 s each on 8 vCPUs (AMD EPYC 9755, Intel Xeon).", "r²SCAN relaxation (120 atoms): 19 s on one H100.", "r²SCAN relaxation, 5 runs (120 atoms): 453 to 1,281 s each on 16 vCPUs (AMD EPYC, Intel Xeon).", "r²SCAN single point, with a search for lower electronic states, in the DFT code, 4 runs (120 atoms): 85 to 157 s each on one H100.", "PBEsol single point, with a search for lower electronic states, in the DFT code, 3 runs (120 atoms): 47 to 52 s each on one H100.", "RPBE single point, with a search for lower electronic states, in the DFT code, 3 runs (120 atoms): 43 to 49 s each on one H100."]}